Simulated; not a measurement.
{"formula": "Ca2NiIn8", "space_group": "P4/mmm", "property": "relaxed structure and formation energy", "method": {"name": "r²SCAN", "program": "dft", "known_error": "On alloys and other crystals with few anions or none in our tests, it missed measured formation enthalpies by 0.05 eV per atom and volumes by 1.5% on average. Its competing phases and elements may have used any of our builds. Put on one zero, their energies agreed within 0.13 meV per atom in nine of ten, but about one magnetic run in fifty ended in another state."}, "notes": ["A learned potential took the relaxation's first steps, and DFT finished it. No distortion of lower symmetry was looked for, except any that an order of spins or orbitals brings, so the crystal may be unstable against one.", "The hull is built from a list of measured and predicted phases of these elements, in the same method. Most of those were relaxed by a learned potential and then loosely by DFT, which in a few left the potential's cell as it was.", "In our tests the cohesive energies of 22 transition metals missed by 0.4 eV per atom on average, and a compound carries its elements' errors in proportion.", "The states at the Fermi level are averaged over about 0.1 eV.", "A label such as In1 counts that element's sites, in the structure's order.", "The formation energy is relative to fcc Ca, ferromagnetic fcc Ni and tetragonal In.", "Our list of phases has no other structure of this formula, so none was compared."], "values": {"formation_energy_eV_per_atom": -0.356, "energy_above_hull_meV_per_atom": 24, "cohesive_energy_eV_per_atom": 2.9, "band_gap_eV": 0.0, "states_at_fermi_level_per_eV_per_atom": 0.41, "unenhanced_sommerfeld_coefficient_mJ_per_K2_per_mol_of_atoms": 0.97, "density_g_per_cm3": 6.73, "volume_Å3_per_atom": 23.71, "magnetic_order": "none", "dimensions_of_bonding": 3, "is_polar": false, "nearest_neighbours_Å": {"Ni–In": 2.73, "In–In": 2.91, "Ca–In": 3.24}, "neighbours": {"Ca": "12 In (4 at 3.24, 4 at 3.27 and 4 at 3.30 Å)", "Ni": "8 In at 2.73 Å [cube]", "In1": "8 In (4 at 3.27 and 4 at 3.33 Å) and 4 Ca at 3.30 Å [cuboctahedron]", "In2": "8 In (4 at 3.21 and 4 at 3.33 Å) and 4 Ca at 3.27 Å [cuboctahedron]", "In3": "2 Ni at 2.73 Å, 7 In (1 at 2.91, 2 at 3.21 and 4 at 3.27 Å) and 2 Ca at 3.24 Å"}, "shortest_distances_of_other_pairs_Å": {"Ca–Ni": 3.72}, "lowest_mixture_of_other_formulas": [{"formula": "CaIn2", "space_group": "P6_3/mmc", "share_of_atoms": 0.545, "formation_energy_eV_per_atom": -0.594, "structure_is_from": "the Materials Project"}, {"formula": "Ni3In7", "space_group": "Im-3m", "share_of_atoms": 0.303, "formation_energy_eV_per_atom": -0.183, "structure_is_from": "the Materials Project"}, {"formula": "In", "share_of_atoms": 0.151}], "energy_above_that_mixture_meV_per_atom": 24}, "structure": {"cell": {"a": 4.63, "c": 12.167}, "sites": [["Ca", "2g", 0, 0, 0.3061], ["Ni", "1a", 0, 0, 0], ["In", "2e", 0, 0.5, 0.5], ["In", "2h", 0.5, 0.5, 0.3027], ["In", "4i", 0, 0.5, 0.1195]], "relaxed_in": "r²SCAN", "before_relaxation": {"source": "a calculated one from the Alexandria database", "space_group": "P4/mmm", "cell": {"a": 4.721, "c": 12.179}, "sites": [["Ca", "2g", 0, 0, 0.3072], ["Ni", "1a", 0, 0, 0], ["In", "2e", 0, 0.5, 0.5], ["In", "2h", 0.5, 0.5, 0.3065], ["In", "4i", 0, 0.5, 0.1203]]}}, "notes_on_the_results": {"notes": ["The relaxed crystal is itself among the listed phases, one from Alexandria.", "No lower state came from starting with parallel or opposed spins."]}, "run_times": {"relaxation_and_ground_state": ["The learned potential PET-OMat, first guess at the structure, which DFT may not use (11 atoms): 11 s on 4 vCPUs (AMD EPYC).", "r²SCAN single point, 5 runs (11 atoms): from 9 s (128 k-points, light settings) to 16 s (128 k-points, spin-polarised, light settings) on 4 vCPUs (AMD EPYC), summing to 62 s.", "r²SCAN single point, 3 runs (22 atoms, 64 k-points, spin-polarised, light settings): 9 to 13 s each on 16 vCPUs (AMD EPYC), summing to 32 s.", "r²SCAN relaxation, 2 runs (11 atoms): 9 s (144 k-points, 5 steps) and 13 s (324 k-points, 4 steps) on 16 vCPUs (AMD EPYC).", "r²SCAN single point with band energies (11 atoms, 196 k-points, bands at 101 k-points): 12 s on 16 vCPUs (AMD EPYC).", "Together these used 22 vCPU-minutes."]}}